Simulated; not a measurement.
{"formula": "SrAg5In", "space_group": "I-4m2", "property": "plasma frequency and Fermi velocity", "method": {"name": "r²SCAN", "program": "The DFT code and BoltzTraP2 26.3.1", "known_error": "In our tests on 28 metals, its plasma frequencies missed the measured ones by 13% in the median and were mostly too high, most of all in the magnets Fe and FeSn, at 1.7 and 2.6 times the measured."}, "notes": ["BoltzTraP2 interpolated the bands from 2376 irreducible k-points. The sums over the Fermi surface are at 300 K, without spin–orbit coupling. The plasma frequency is Drude's, unscreened. All electrons are taken to have one mean free path λ, which isn't calculated. Correlations that make electrons heavier are left out."], "structure": {"cell": {"a": 7.27, "c": 5.556}, "sites": [["Sr", "2a", 0, 0, 0], ["Ag", "2c", 0, 0.5, 0.25], ["Ag", "8g", 0.3083, 0.3083, 0], ["In", "2d", 0, 0.5, 0.75]], "relaxed_in": "r²SCAN", "starting_structure": "a calculated one, made by putting other elements into a structure from the Materials Project or the Crystallography Open Database and relaxing it with the learned potential PET-OMat"}, "values": {"plasma_frequency_eV": 4.76, "rms_fermi_velocity_1e5_m_per_s": 7.0, "resistivity_times_mean_free_path_1e-16_ohm_m2": 16.9, "lowest_plasma_frequency_eV": 4.48, "highest_plasma_frequency_eV": 4.9, "resistivity_times_mean_free_path_along_best_axis_1e-16_ohm_m2": 16.2, "resistivity_times_mean_free_path_along_worst_axis_1e-16_ohm_m2": 18.6}, "ground_state": {"method": "r²SCAN", "program": "dft", "energy_above_hull_meV_per_atom": 9, "magnetic_order": "none"}, "notes_on_the_results": {"notes": ["The plasma frequency is 4.90 eV in the ab plane and 4.48 along c, with a root mean square of 4.76. On their own k-mesh, these sums have 0.37 states per eV and atom at the Fermi level.", "The resistivity times λ is 16.2 × 10⁻¹⁶ Ω m² in the ab plane and 18.6 along c, with a harmonic mean of 16.9.", "The remaining notes are on the crystal's structure and ground state.", "Another structure of this formula, one from Alexandria in space group Pnma, lies 9 meV per atom below the crystal."]}, "run_times": {"this_property": ["r²SCAN single point with band energies, 2 runs (7 atoms, 7×7×7 k-mesh): 20 s (bands at 60 k-points) and 33 s (bands at 138 k-points) on 4 vCPUs (AMD EPYC).", "r²SCAN single point with band energies, 8 runs (7 atoms, 7×7×7 k-mesh): from 13 s (bands at 351 k-points) to 26 s (bands at 1,188 k-points) on 16 vCPUs (AMD EPYC), summing to 2.6 min.", "BoltzTraP2, band interpolation and Boltzmann transport, 5 runs (7 atoms, 4 bands): from 8 s (138 irreducible k-points) to 61 s (2,376 irreducible k-points) on 4 vCPUs, summing to 1.8 min.", "Together these used 52 vCPU-minutes."]}}